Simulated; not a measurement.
{"formula": "Y6GaTe3S2", "space_group": "C2/m", "property": "optical response and colour of a metal", "method": {"name": "r²SCAN+rVV10", "program": "dft", "known_error": "In our tests on 21 metals, its reflectance near 633 nm missed the measured one by 4 percentage points in the median, but by 19 to 28 in copper, TiN and AuAl₂, and in an earlier test by 38 in VN."}, "notes": ["The spectrum is that of independent particles, without local fields or spin–orbit coupling. The free electrons' damping isn't calculated, but taken as 0.1 eV. The transitions between bands are smeared by 0.1 eV, and their lifetimes, which would smooth peaks and dips, are left out.", "A reflectance is a flat surface's at normal incidence, and the colour is that of its mirror reflection in daylight. They and ε are means over polarisations. The film is free-standing and has that mean ε, and the sunlight is AM1.5G. The sphere is far smaller than the wavelength, and a value for a range is a mean over photon energy.", "The lowest plasmon is taken as the first energy at which ε₁ rises through zero with an ε₂ under 2, or under 5 if that zero is sharp. The strongest peak of energy loss can lie far higher. Over 8 eV ε₁ often grazes zero, so the plasmon can be many eV wide, and another zero could have counted. Its energy hasn't been tested against measurement."], "structure": {"cell": {"a": 7.138, "b": 12.339, "c": 7.398, "beta": 108.67}, "sites": [["Y", "4i", 0.2613, 0, 0.7857], ["Y", "8j", 0.2379, 0.1666, 0.2151], ["Ga", "2a", 0, 0, 0], ["Te", "2d", 0, 0.5, 0.5], ["Te", "4h", 0, 0.1669, 0.5], ["S", "4g", 0, 0.3337, 0]], "relaxed_in": "r²SCAN+rVV10", "starting_structure": "a calculated one from the Alexandria database"}, "values": {"unscreened_plasma_energy_of_free_electrons_eV": 3.62, "least_unscreened_plasma_energy_over_polarisations_eV": 2.51, "polarisation_of_plasmon_and_onset": "in the direction in which the crystal conducts best", "lowest_plasmon_eV": 16.28, "interband_onset_eV": null, "reflectance_percent": {"450 nm": 28, "550 nm": 31, "633 nm": 35, "650 nm": 37}, "permittivity_at_633_nm": {"ε1": 1.6, "ε2": 8.5}, "interband_ε2": {"0.5 eV": 17, "0.75 eV": 5.9, "1 eV": 5.8, "1.25 eV": 9.3, "1.5 eV": 13, "2 eV": 8.0, "3 eV": 6.3, "5 eV": 7.7}, "colour_CIELAB": {"L*": 63, "a*": 3, "b*": 5, "C*": 5}, "sunlight_absorbed_by_an_opaque_piece_percent": 59, "daylight_through_a_10_nm_film_percent": 50, "width_of_hyperbolic_range_eV": 0.26, "absorption_of_a_small_sphere_in_water_um2_per_um3": {"400 to 700 nm": 20, "700 to 1350 nm": 11}, "mean_interband_ε2_from_800_to_2500_nm": 8.9}, "ground_state": {"method": "r²SCAN+rVV10", "program": "dft", "energy_above_hull_meV_per_atom": 13, "magnetic_order": "none"}, "notes_on_the_results": {"notes": ["The free electrons' plasma energy is 3.62 eV (4.1 along b, 4.0 along a and 2.5 perpendicular to the ab plane). The plasmon is given for light polarised in the direction in which the crystal conducts best. That polarisation's ε₁ first rises through zero at 1.25 eV, but with an ε₂ of 7.0 that is too damped to count as a plasmon. The lowest zero that is sharp, or has little loss, is the plasmon at 16.28 eV.", "Up to 8 eV, the mean ε₂ of the transitions between bands has local peaks of 13 at 1.5 eV and 8.6 at 4.6 eV. For light polarised in the direction in which the crystal conducts best, the ε₂ of the transitions between bands is already over 1 at 0.3 eV, the lowest energy that is looked at, so no onset is given. A clear window, in which it stays under 1 just above the plasmon, is looked for only where the plasmon lies under 5 eV.", "At 633 nm, depending on the polarisation, the reflectance runs from 33 to 41%, a contrast of 9 points by the unrounded values.", "Between 0.5 and 5 eV, a small sphere of it in water absorbs with its most prominent peak at 3.60 eV, where its cross-section for each volume is 25 μm² per μm³ and ε is 3.5 + 5.4i for the polarisation that absorbs most. By 5 eV that cross-section has risen further, to 42. The sphere's plasmon needs ε₁ near −3.5 and a small ε₂.", "From 0.78 eV to 1.04 eV the crystal is hyperbolic: ε₁ is negative for one polarisation and positive for another, and in both larger in size than ε₂. The loss matters least at 0.88 eV, where ε is −15 + 7.8i along b and 9.6 + 5.5i perpendicular to the ab plane. Its lower end is set by the positive ε₁, and just beyond it ε is 4.0 + 4.6i perpendicular to the ab plane. Its upper end is set by the negative ε₁, and just beyond it ε is −6.2 + 6.3i along b."]}, "run_times": {"this_property": ["r²SCAN+rVV10 single point with independent-particle optics (12 atoms, 192 k-points, 186 bands, k·p interpolation between the k-points): 75 s on 16 vCPUs (AMD EPYC)."]}}